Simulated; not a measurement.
{"formula": "NaBa4Sb3O12", "space_group": "Im-3m", "property": "surface energy and band edges", "of": {"face": "(1 0 0)", "termination": "half a plane of Ba4O2, with O at 0.19 Å beneath it as cut"}, "method": {"name": "r²SCAN on a slab, with HSE06 for the band edges that are marked so", "program": "dft", "known_error": "In our tests on ten faces, ionisation energies were on average 0.4 eV off in HSE06 and 0.8 in r²SCAN, and up to 1.1 and 1.7 too low (MgO), and seven faces' affinities 0.3 and 0.4 eV off on average, and up to 0.9 and 1.2; the surface energy is untested."}, "notes": ["The band edges are the crystal's own, and leave out the face's states in the gap.", "The cut leaves half of one plane on each side, and a face that ends in a whole plane can have very different values.", "The cut breaks 34.8 Ba–O (2.93 to 2.94 Å), 2.9 Na–O (2.26 Å) and 2.9 Sb–O (2.08 Å) bonds per nm², for the two new faces together.", "The slab is bare and stoichiometric. A learned potential (PET-OMat) chose its cut and starting positions, from which r²SCAN relaxed it, with its middle held. A reconstruction may have been missed.", "The values leave out spin–orbit coupling.", "The remaining notes are on the crystal's structure and ground state.", "The gap in r²SCAN is typically 20 to 30% too narrow, by our tests."], "values": {"surface_energy_J_per_m2": 1.14, "ionisation_energy_eV": 4.29, "electron_affinity_eV": 1.73, "ionisation_energy_hse06_eV": 5.05, "electron_affinity_hse06_eV": 1.47, "gap_at_face_eV": 2.17, "filled_surface_states_above_valence_top_eV": 0.39, "tensile_surface_stress_averaged_over_directions_N_per_m": 1.1, "outer_atoms_move_out_from_slab_middle_A": {"Ba": -0.13, "O": -0.11}}, "structure": {"cell": {"a": 8.3}, "sites": [["Na", "2a", 0, 0, 0], ["Ba", "8c", 0.25, 0.25, 0.25], ["Sb", "6b", 0, 0.5, 0.5], ["O", "12d", 0.25, 0, 0.5], ["O", "12e", 0.2724, 0, 0]], "relaxed_in": "r²SCAN", "starting_structure": "a measured one from the Crystallography Open Database", "slab": {"atoms": 100, "thickness_A": 20.8, "surface_cell": {"a": 8.3, "b": 8.3, "gamma": 90.0}}}, "ground_state": {"method": "r²SCAN", "program": "dft", "energy_above_hull_meV_per_atom": 0, "magnetic_order": "none"}, "run_times": {"this_property": ["The learned potential PET-OMat, first guess at the structure, which DFT may not use (20 atoms): 10 s on 4 vCPUs (AMD EPYC).", "The learned potential PET-OMat, screening and relaxations of candidate slabs, 4 runs (at most 128 atoms): from 56 s (1 face) to 6.2 min (8 faces) on 16 vCPUs, summing to 11 min.", "r²SCAN relaxation in a fixed cell, 7 runs (cell with vacuum): from 30 s (60 atoms, 4 k-points, 8 steps) to 6.5 min (120 atoms, 15 k-points, 6 steps) on 16 vCPUs (AMD EPYC), summing to 17 min.", "r²SCAN single point, 18 runs: from 22 s (60 atoms, 9 k-points, cell with vacuum) to 8.3 min (120 atoms, 28 k-points, cell with vacuum) on 16 vCPUs (AMD EPYC), summing to 40 min.", "r²SCAN single point, 5 runs: from 8 s (20 atoms, 54 k-points) to 46 s (60 atoms, 4 k-points, cell with vacuum) on 4 vCPUs (AMD EPYC), summing to 1.9 min.", "r²SCAN single point with band energies, 3 runs (cell with vacuum): from 1.8 min (100 atoms, 9 k-points, bands at 16 k-points) to 8.9 min (120 atoms, 28 k-points, bands at 15 k-points) on 16 vCPUs (AMD EPYC), summing to 13 min.", "r²SCAN single point with band energies, 2 runs (20 atoms, bands at 1 k-point): 6 s (3×3×3 k-mesh) and 8 s (32 k-points) on 4 vCPUs (AMD EPYC).", "HSE06 single point (20 atoms, 32 k-points): 21 s on 16 vCPUs (AMD EPYC).", "HSE06 single point, 2 runs (cell with vacuum): 49 s (60 atoms, 4 k-points) and 9.9 min (80 atoms, 9 k-points) on 16 vCPUs (AMD EPYC).", "Together these used 25 vCPU-hours.", "These runs were for 7 cuts of its faces together."]}}